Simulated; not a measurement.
{"formula": "Na5CuO2Te", "space_group": "P4/mmm", "property": "spin–orbit splittings at the band edges", "method": {"name": "r²SCAN with spin–orbit coupling", "program": "dft", "known_error": "In our tests on 11 semiconductors with no atom heavier than tellurium, r²SCAN's split-off energies were typically 5% under the measured ones (in Carrier and Wei, arXiv:cond-mat/0403409), while its gaps are usually too narrow, and its spin splittings have had only one test against measurement (Sakano et al., arXiv:1205.3005)."}, "notes": ["The bands, and so the gap, were made self-consistent with spin–orbit coupling, with no atom moved.", "The crystal has an inversion, which with time reversal keeps every level twofold, so no band's spins are split.", "The remaining notes are on the crystal's structure and ground state.", "r²SCAN puts Cu's and Ag's filled d levels too high, so such a compound's gap is typically 0.6 to 1.1 eV too narrow, and can close."], "values": {"r²SCAN_gap_without_the_coupling_eV": 1.89, "r²SCAN_gap_with_the_coupling_eV": 1.79, "valence_top_at": "Z", "conduction_bottom_at": "Γ", "valence_spin_splitting_meV": 0, "valence_spin_splitting_coefficient_α_eV_Å": 0, "conduction_spin_splitting_meV": 0, "conduction_spin_splitting_coefficient_α_eV_Å": 0}, "structure": {"cell": {"a": 4.699, "c": 8.32}, "sites": [["Na", "1a", 0, 0, 0], ["Na", "4i", 0, 0.5, 0.2581], ["Cu", "1b", 0, 0, 0.5], ["O", "2g", 0, 0, 0.2857], ["Te", "1c", 0.5, 0.5, 0]], "relaxed_in": "r²SCAN", "starting_structure": "a calculated one, made by putting other elements into a structure from the Materials Project or the Crystallography Open Database and relaxing it with the learned potential PET-OMat"}, "ground_state": {"method": "r²SCAN", "program": "dft", "energy_above_hull_meV_per_atom": 0, "magnetic_order": "none"}, "notes_on_the_results": {"notes": ["Without the coupling, neither edge is a threefold level that lies clear of the other bands, so no split-off energy is given."]}, "run_times": {"this_property": ["r²SCAN+SOC single point with band energies (9 atoms, 75 k-points, with a search for the band edges over many further k-points): 4 s on 16 vCPUs (AMD EPYC)."]}}